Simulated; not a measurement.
{"formula": "BaIrZn2In", "space_group": "P4/mmm", "property": "electric field gradients and quadrupole couplings", "method": {"name": "r²SCAN", "program": "dft", "known_error": "These runs use's own PAW data, which differ from the ground state's."}, "notes": ["The gradients are for atoms at rest. Vzz is the tensor's principal value of largest size. A coupling is the size of eQVzz/h, for the isotope's tabulated quadrupole moment Q (Stone, IAEA, INDC(NDS)-0833, 2021).", "Spin–orbit coupling is left out, which can move the gradients at and beside Ir and In. In our tests it moved some heavy elements' by next to nothing, and Bi's in Bi₂Se₃ by over half."], "caution": "Some of these results are doubtful; see the notes after them.", "values": {"sites": {"Ba": {"Vzz_1e21_V_per_m2": -1.28, "asymmetry": 0.0, "isotope": "137Ba", "quadrupole_coupling_size_MHz": 7.33, "highest_NQR_line_MHz": 3.66}, "Ir": {"Vzz_1e21_V_per_m2": 5.07, "asymmetry": 0.0, "Vzz_axis": "along c (towards a neighbouring In)", "isotope": "191Ir", "quadrupole_coupling_size_MHz": 100.0, "highest_NQR_line_MHz": 50.0}, "Zn": {"Vzz_1e21_V_per_m2": -15.4, "asymmetry": 0.07, "isotope": "67Zn", "quadrupole_coupling_size_MHz": 45.5, "highest_NQR_line_MHz": 13.6}, "In": {"Vzz_1e21_V_per_m2": -38.1, "asymmetry": 0.0, "isotope": "115In", "quadrupole_coupling_size_MHz": 710, "highest_NQR_line_MHz": 118}}}, "structure": {"cell": {"a": 4.944, "c": 5.081}, "sites": [["Ba", "1a", 0, 0, 0], ["Ir", "1d", 0.5, 0.5, 0.5], ["Zn", "2e", 0, 0.5, 0.5], ["In", "1c", 0.5, 0.5, 0]], "relaxed_in": "r²SCAN", "starting_structure": "a calculated one from the Alexandria database"}, "ground_state": {"method": "r²SCAN", "program": "dft", "energy_above_hull_meV_per_atom": 38, "magnetic_order": "none"}, "notes_on_the_results": {"notes": ["At Ir, a coarser mesh of k-points changes the gradient by 9%.", "By Löwdin's projections in the DFT code, Ir's d orbitals hold 8.38 electrons, and dxy + dx²−y² − (dxz + dyz)/2 − dz² is +0.19, with z along the axis of Vzz. These counts move charge from anions to cations, so they compare only between sites with like neighbours, and to about 0.03 electron. A positive imbalance makes Vzz more positive, but uneven p orbitals, which aren't counted, often outweigh it.", "The gradient at Ir is less sure than the known error says.", "At Ba, Zn and In, a coarser mesh of k-points may change the gradient by up to a quarter, or by 0.04 × 10²¹ V/m² where it is small."]}, "run_times": {"this_property": ["r²SCAN single point with electric field gradients (5 atoms, 3,136 k-points): 20 s on 4 vCPUs (Intel Xeon).", "r²SCAN single point with electric field gradients on a coarser k-mesh as a check (5 atoms, 1,458 k-points): 32 s on 4 vCPUs (Intel Xeon).", "r²SCAN single point (5 atoms, 686 k-points): 16 s on 4 vCPUs (AMD EPYC).", "Together these used 4.5 vCPU-minutes."]}}